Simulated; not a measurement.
{"formula": "MgTe", "space_group": "Fm-3m", "property": "band gap", "method": {"name": "HSE06, without phonons or spin–orbit coupling, but for the values that name the coupling", "program": "dft", "known_error": "In our tests on 150 semiconductors to which it gave 1 to 4 eV, HSE06 missed the measured gap by 0.3 eV on average, and was up to about 1 eV too narrow in ionic ones."}, "notes": ["HSE06's band edges were sought on its k-mesh, at points where the ground state's bands lie at or near their edges, and where its own levels pointed to a narrower gap. So a place that symmetry doesn't fix is usually taken from those bands, and is only rough.", "The change that spin–orbit coupling makes to the gap is from HSE06 made self-consistent with it.", "In our tests on 16 gaps under 4 eV, HSE06 with the coupling was 0.2 eV narrower than measured on average, and it can be 1 eV narrower in an ionic crystal.", "Coordinates of k are in the reciprocal axes of the conventional cell."], "caution": "The crystal's structure or ground state is in some doubt; see the notes after the results.", "structure": {"cell": {"a": 5.926}, "sites": [["Mg", "4a", 0, 0, 0], ["Te", "4b", 0.5, 0.5, 0.5]], "relaxed_in": "r²SCAN+rVV10", "starting_structure": "a calculated one from the Materials Project"}, "values": {"band_gap_eV": 1.08, "gap_type": "indirect", "valence_top_at": "near k = (0.13, 0.13, 0)", "conduction_bottom_at": "X", "least_direct_gap_eV": 3.1, "least_direct_gap_at": "X", "band_gap_with_spin_orbit_eV": 0.78, "least_direct_gap_with_spin_orbit_eV": 2.84}, "measured": ["Measured on MgTe (phase not stated): band gap 3.6 eV.", "Measured on MgTe (F-43m): band gap 3.6 eV.", "Measured on MgTe (phase not stated): band gap 3.49 eV.", "Measured on MgTe (zincblende, F-43m): band gap 3.4 eV (direct, low temperature).", "Measured on MgTe (F-43m): band gap 3.5 eV (quoted in the Experimental column of Table 1)."], "ground_state": {"method": "r²SCAN+rVV10", "program": "dft", "energy_above_hull_meV_per_atom": 36, "band_gap_eV": 0.98, "band_gap_with_spin_orbit_eV": 0.69, "magnetic_order": "none"}, "notes_on_the_results": {"notes": ["The remaining notes are on the crystal's structure and ground state.", "The crystal lies 36 meV per atom above another structure of this formula, a measured one (COD 1538744) in space group P6_3mc."]}, "run_times": {"this_property": ["HSE06 single point with band energies, 3 runs (2 atoms): from 6 s (4×4×4 k-mesh, bands at 1 k-point) to 11 s (7×7×7 k-mesh, bands at 3 k-points) on 16 vCPUs (AMD EPYC), summing to 25 s.", "HSE06+SOC single point with band energies (2 atoms, 4×4×4 k-mesh, bands at 1 k-point): 14 s on 16 vCPUs (AMD EPYC).", "Together these used 10 vCPU-minutes."]}}